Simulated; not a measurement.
{"formula": "PdCu4Au", "space_group": "P2_1/m", "property": "electric field gradients and quadrupole couplings", "method": {"name": "r²SCAN", "program": "our DFT code", "known_error": "These runs use's own PAW data, which differ from the ground state's."}, "notes": ["The gradients are for atoms at rest. Vzz is the tensor's principal value of largest size. A coupling is the size of eQVzz/h, for the isotope's tabulated quadrupole moment Q (Stone, IAEA, INDC(NDS)-0833, 2021). A site's number counts its element's sites in the structure's order.", "Spin–orbit coupling is left out, which can move the gradients at and beside Au. In our tests it moved some heavy elements' by next to nothing, and Bi's in Bi₂Se₃ by over half."], "caution": "Some of these results are doubtful; see the notes after them.", "structure": {"cell": {"a": 5.165, "b": 4.151, "c": 7.707, "beta": 108.17}, "sites": [["Pd", "2e", 0.1139, 0.25, 0.418], ["Cu", "2e", 0.0854, 0.25, 0.0776], ["Cu", "2e", 0.1434, 0.25, 0.7691], ["Cu", "2e", 0.5958, 0.25, 0.0929], ["Cu", "2e", 0.619, 0.25, 0.4175], ["Au", "2e", 0.6369, 0.25, 0.7604]], "relaxed_in": "r²SCAN", "starting_structure": "a calculated one from the Alexandria database"}, "values": {"sites": {"Pd": {"Vzz_1e21_V_per_m2": 1.09, "asymmetry": 0.85, "isotope": "105Pd", "quadrupole_coupling_size_MHz": 17.4, "highest_NQR_line_MHz": 4.72}, "Cu1": {"Vzz_1e21_V_per_m2": 1.2, "asymmetry": 0.72, "isotope": "63Cu", "quadrupole_coupling_size_MHz": 6.38, "highest_NQR_line_MHz": 3.46}, "Cu2": {"Vzz_1e21_V_per_m2": -0.98, "asymmetry": 0.08, "isotope": "63Cu", "quadrupole_coupling_size_MHz": 5.21, "highest_NQR_line_MHz": 2.61}, "Cu3": {"Vzz_1e21_V_per_m2": 0.85, "asymmetry": 0.96, "isotope": "63Cu", "quadrupole_coupling_size_MHz": 4.53, "highest_NQR_line_MHz": 2.59}, "Cu4": {"Vzz_1e21_V_per_m2": 0.8, "asymmetry": 0.58, "isotope": "63Cu", "quadrupole_coupling_size_MHz": 4.27, "highest_NQR_line_MHz": 2.25}, "Au": {"Vzz_1e21_V_per_m2": -1.72, "asymmetry": 0.14, "Vzz_axis": "towards a neighbouring Cu", "isotope": "197Au", "quadrupole_coupling_size_MHz": 22.8, "highest_NQR_line_MHz": 11.4}}}, "ground_state": {"method": "r²SCAN", "program": "our DFT code", "energy_above_hull_meV_per_atom": 38, "magnetic_order": "none"}, "notes_on_the_results": {"notes": ["At Au, a coarser mesh of k-points changes the gradient by 17%.", "By Löwdin's projections in our DFT code, Au's d orbitals hold 9.74 electrons, and dxy + dx²−y² − (dxz + dyz)/2 − dz² is +0.01, with z along the axis of Vzz. These counts move charge from anions to cations, so they compare only between sites with like neighbours, and to about 0.03 electron. A positive imbalance makes Vzz more positive, but uneven p orbitals, which aren't counted, often outweigh it.", "The gradient at Pd is what is left of large parts that cancel. In our repeats of gradients over 0.3 × 10²¹ V/m² that passed our other checks, our DFT code's and VASP's sizes differed by over a quarter at 3 of 36 sites of Pd.", "The gradient at Au is less sure than the known error says. Those of linear gold(I) were 11 to 38% too small, and those of square-planar gold(III) up to 1.9 mm/s off, most of all where the measured one is near zero.", "At Pd, Cu1, Cu2, Cu3 and Cu4, a coarser mesh of k-points may change the gradient by up to a quarter, or by 0.04 × 10²¹ V/m² where it is small.", "Where the asymmetry is near 1, Vzz's sign and axis say little.", "The remaining notes are on the crystal's structure and ground state.", "Started from a learned potential's guess instead, DFT relaxes the crystal into another form, with space group P2_1/m and 13.12 Å³ per atom, which is 9 meV per atom lower, and which the energy above the hull doesn't count."]}, "run_times": {"this_property": ["Our DFT code, r²SCAN single point with electric field gradients (12 atoms, 1,188 k-points): 68 s on 16 vCPUs (Intel Xeon).", "Our DFT code, r²SCAN single point with electric field gradients on a coarser k-mesh as a check (12 atoms, 560 k-points): 99 s on 4 vCPUs (Intel Xeon).", "Our DFT code, r²SCAN single point (12 atoms, 560 k-points): 31 s on 16 vCPUs (AMD EPYC).", "Together these used 33 vCPU-minutes."]}}